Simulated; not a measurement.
{"step": "a step that breaks Cl235–H236 and forms Si103–H236, which the search gave in place of Si• + HCl → Si–Cl + H", "site": "a dangling bond on Si, backed by three Si", "place": "0.6 Å into the Si from interface 1, the upper (001) face of Si under HfSiO₄", "stack": "HfSiO₄ on Si(001)", "model": "The clean cell has 234 atoms and is 10.9 × 10.9 Å in the plane. It repeats 17 Å of Si and 16 Å of amorphous HfSiO₄, with no vacuum. The cell is a periodic stack of 17 Å of Si(001), at its own r²SCAN lattice in the plane, and 16 Å of amorphous HfSiO₄, of about 5.5 g/cm³. The channel's two faces have 24 Si–O and 4 Si–H bonds, and 2 Si–Si between their own atoms. The film has just enough oxygen to close every shell. The learned potentials NEP89 and PET-MAD melted the film and cooled it over about 160 ps, with restraints that kept the faces' chosen bonds, the layers and a small dipole, and kept it from crystallising. It was chosen from several such quenches for a clean gap and a weak field in the channel, in r²SCAN. r²SCAN made and undid 24 defects in it, to let it settle, and relaxed its atoms and its period. A real interface has many local structures, and this is only one model.", "method": "Plane-wave PAW DFT in our DFT code, with waves that fade out about a cutoff of 510 eV and end at 561, the one k-point (¼, ¼, ¼) and 0.01 eV of Gaussian smearing. A model of springs sketched routes for this step, with its possible partners and the sides from which they meet. PET-MAD and another learned potential followed those, and proposed 5 routes. The meta-GGA r²SCAN took a single point at each one's top, and relaxed the ends of each, with all atoms free in a fixed lattice. It ran a climbing-image nudged elastic band of five inner images on 1 of them. The screened hybrid HSE06 then relaxed that route's ends and band again. The values in the double range-separated hybrid HISS and the long-range corrected hybrid LC-ωPBE are single points on HSE06's structures. The values in r²SCAN+rVV10 and the GGA RPBE are single points on r²SCAN's structures. The periodic images of each stage's fitted dipole are removed by this study's own model of layered dielectrics. Every functional's start, top and end were solved with a search for lower electronic states. This is one step at one site of one model, and another mechanism can be lower. The energies have no vibrations, tunnelling or temperature.", "known_errors": "Against 10 measured activation energies of H₂'s reaction with dangling bonds and of the H's loss, with zero-point terms, HSE06 was 0.35 eV off on average (16% of their size). That missed our marks, but beat predicting no change between like cases. The others' mean misses were: HISS 0.36 eV (17%), r²SCAN 0.39 eV (18%). At the Si and Ge of a channel, its barriers counted from H₂ in the gas were on average 0.33 eV too low (21%), and its energies to free an H atom 0.48 eV too high (18%). Some of the measured barriers count from H₂ dissolved in the oxide, which could move that first error by 0.1 eV (6%) either way. Those are all in Si, SiGe, SiC or SiO₂, and no other material's, passivant's or step's energy was checked. In 162 cases drawn at random, a wider search from another seed found a top over 0.1 eV lower in r²SCAN for 11, by up to 1.05 eV (65% of its barrier). In 124 cases, VASP's r²SCAN barrier on the same structures differed by 0.01 eV on average (0.9%). A site alone was relaxed once from the clean stack's structure, with no search for lower forms. ", "notes": ["The path was begun for the named step, so a more direct one between these ends can be much lower.", "In HSE06 and r²SCAN the step between the relaxed ends differs from its name, as Si103–Cl235 is parted at both ends.", "In HSE06 and r²SCAN the H that is given off ends bonded to Si103, and not as a free atom.", "In HSE06, HISS, r²SCAN, r²SCAN+rVV10 and RPBE the end has a hole in the stack's own bands, or on atoms further from the site. Its energy then may depend on this thin cell, so no barrier or reaction energy uses it.", "In LC-ωPBE the end has spin or a change of bonds elsewhere in the stack. Its energy then depends on this thin cell, so no barrier or reaction energy uses it."], "conventions": "The reaction energy is the end's less the start's. Each is this route's own local minimum, with the reactants or the products side by side, and their lowest form can lie well under it. Atoms keep their numbers in the clean stack, but for added ones and the site's own H, which follow those, and z runs across the layers. Each near atom is given in one periodic image, so a bond may cross the cell's edge. An IAO charge is an atom's charge in our DFT code's intrinsic atomic orbitals.", "bonds_in_HSE06": {"broken": ["Cl235–H236"], "formed": ["Si103–H236"]}, "barrier_eV": {"HSE06": 0.17, "HISS": 0.23, "LC-ωPBE": 0.25, "r²SCAN": 0.08, "r²SCAN+rVV10": 0.09, "RPBE": 0.02}, "eV over the neutral dangling bond alone and HCl in the gas": {"start": {"HSE06": 0.73, "HISS": 0.66, "LC-ωPBE": 0.74, "r²SCAN": 0.44, "r²SCAN+rVV10": 0.13, "RPBE": 1.32}, "top": {"HSE06": 0.9, "HISS": 0.9, "LC-ωPBE": 0.99, "r²SCAN": 0.52, "r²SCAN+rVV10": 0.21, "RPBE": 1.34}}, "eV over the neutral passivated site alone and a free H atom": {"start": {"HSE06": -0.46, "HISS": -0.42, "LC-ωPBE": -0.32, "r²SCAN": -0.65, "r²SCAN+rVV10": -0.72, "RPBE": -0.38}, "top": {"HSE06": -0.29, "HISS": -0.18, "LC-ωPBE": -0.07, "r²SCAN": -0.56, "r²SCAN+rVV10": -0.63, "RPBE": -0.36}}, "reaction_energy_between_the_separated_parts_eV": {"HSE06": 1.19, "HISS": 1.08, "LC-ωPBE": 1.06, "r²SCAN": 1.09, "r²SCAN+rVV10": 0.84, "RPBE": 1.69}, "agreement_of_the_functionals": {"spread_of_the_barrier": "0.23 eV, or 135% of HSE06's barrier"}, "paths": {"HSE06": {"distance_along_it_angstrom": [0.0, 0.33, 0.74, 1.13, 1.47, 1.88, 2.27], "uncorrected_energy_eV": [0.0, 0.05, 0.18, -0.2, -0.49, -0.63, -0.65], "lengths_angstrom": {"Si103–Cl235": [3.14, 3.01, 2.88, 2.9, 2.83, 2.69, 2.69], "Si103–H236": [2.04, 1.88, 1.6, 1.46, 1.46, 1.47, 1.48], "Cl235–H236": [1.33, 1.39, 1.76, 2.16, 2.4, 2.6, 2.64]}}, "r²SCAN": {"distance_along_it_angstrom": [0.0, 0.44, 0.77, 1.12, 1.48, 1.95, 2.05], "uncorrected_energy_eV": [0.0, 0.09, -0.18, -0.53, -0.75, -0.84, -0.84], "lengths_angstrom": {"Si103–Cl235": [3.12, 2.99, 3.01, 2.96, 2.81, 2.7, 2.69], "Si103–H236": [1.97, 1.64, 1.48, 1.46, 1.47, 1.48, 1.48], "Cl235–H236": [1.36, 1.65, 2.0, 2.27, 2.48, 2.64, 2.65]}}}, "hydrogen's_vibrations_in_r²SCAN": {"moving_atoms_with_all_others_held": ["H236"], "harmonic_modes_per_cm": {"start": [579, 601, 1845], "top": ["836i", 585, 1214], "end": [504, 801, 2201]}, "zero_point_energy_to_add_eV": {"barrier": {"H": -0.076, "D": -0.054}, "reverse_barrier": {"H": -0.106, "D": -0.075}, "reaction_energy": {"H": 0.03, "D": 0.021}}}, "rates": {"about": "Estimates as (kT/h) exp(−barrier/kT), with any zero-point term above, and with no entropy or tunnelling. They are for atoms that already lie as at that end, so the supply of a reactant isn't in them. A barrier under 0.15 eV has none, nor has a path with no top between its ends, or an end that is held or that lies over a dip. The isotope ratio is from the harmonic partition functions of the modes above. An error of 0.1 eV is a factor of 18 at 125 °C, and of 6 at 400 °C.", "forward at 125 °C": {"log10_per_second": {"HISS": 11.0, "LC-ωPBE": 10.7}, "spread_in_decades": 0.3, "rate_over_that_with_D_for_every_moving_H": 2.1}, "forward at 400 °C": {"log10_per_second": {"HISS": 12.0, "LC-ωPBE": 11.8}, "spread_in_decades": 0.2, "rate_over_that_with_D_for_every_moving_H": 1.7}}, "electrons_in_HSE06": {"gap of Si, eV": 1.13, "start": {"iao_charges": {"Cl235": -0.07, "H236": 0.16, "Si103": -0.07}, "hirshfeld_spins": {"Si103": 0.45, "Cl235": 0.11}, "localised orbitals over the valence edge of Si": [{"eV": -0.25, "spin": "up", "filling": 1.0, "largest_shares": {"Si103": 0.16, "H236": 0.07, "Cl235": 0.04, "Si88": 0.03}}, {"eV": 1.1, "spin": "down", "filling": 0.0, "largest_shares": {"Si103": 0.28, "H236": 0.11, "Cl235": 0.06}}]}, "top": {"iao_charges": {"Cl235": -0.14, "H236": 0.04, "Si103": 0.07}, "hirshfeld_spins": {"Cl235": 0.4, "Si103": 0.19, "H236": 0.11, "Si92": 0.07}, "localised orbitals over the valence edge of Si": [{"eV": 0.29, "spin": "down", "filling": 0.0, "largest_shares": {"Cl235": 0.33, "H236": 0.18, "Si103": 0.13, "Si92": 0.07}}]}, "end": {"iao_charges": {"Cl235": -0.37, "H236": -0.06, "Si103": 0.14}, "hirshfeld_spins": {"Si89": 0.04, "Si99": 0.04, "Si96": 0.03, "Si73": 0.03}}}, "ends_in_HSE06": {"start": [{"atom": "Cl235", "bonds_angstrom": {"H236": 1.335, "Hf134": 2.856}, "bond_angles_degrees": [97.4]}, {"atom": "H236", "bonds_angstrom": {"Cl235": 1.335}}, {"atom": "Si103", "bonds_angstrom": {"Si92": 2.298, "Si93": 2.33, "Si104": 2.386}, "bond_angles_degrees": [110.7, 112.6, 120.0]}], "end": [{"atom": "Cl235", "bonds_angstrom": {"Hf134": 2.525}}, {"atom": "H236", "bonds_angstrom": {"Si103": 1.475}}, {"atom": "Si103", "bonds_angstrom": {"H236": 1.475, "Si93": 2.37, "Si92": 2.372, "Si104": 2.429}, "bond_angles_degrees": [96.3, 104.5, 106.7, 109.7, 115.4, 122.5]}]}, "near_atoms_in_HSE06_angstrom": {"start": {"H236": [0.47, -0.14, 0.28], "Si103": [0.16, 0.26, -1.69], "Cl235": [1.37, -0.82, 1.0], "O135": [-1.27, -0.77, 2.17], "Si104": [1.85, 1.9, -1.28], "O115": [2.14, 1.96, 0.32], "O209": [-1.39, 1.9, 1.97], "Si93": [1.09, -1.69, -2.57], "Si92": [-1.73, 1.16, -2.64], "Si127": [-2.04, 0.57, 2.65], "Hf134": [2.67, 1.42, 2.19], "O202": [1.51, 0.44, 3.62], "O215": [-0.45, -3.37, 2.14], "Si102": [2.84, -2.79, -1.31], "O109": [-3.15, -2.84, 0.26], "O106": [3.88, -1.57, -0.92], "O183": [2.88, -2.22, 2.47], "O113": [2.72, -3.69, 0.02], "O171": [4.29, 0.05, 1.9], "Si87": [-0.36, 2.51, -4.02], "Si88": [2.34, -0.35, -4.09], "Si162": [4.26, -1.43, 2.65]}, "top, those over 0.1 Å from the start": {"H236": [0.0, 0.0, 0.0], "Si103": [0.21, 0.26, -1.56], "Cl235": [1.35, -0.69, 0.9], "O115": [2.18, 2.06, 0.29]}, "end, those over 0.1 Å from the start": {"H236": [-0.8, -0.16, -0.18], "Si103": [0.06, 0.2, -1.32], "Cl235": [1.65, -0.47, 0.74], "O135": [-1.17, -0.77, 2.16], "Si104": [1.75, 1.94, -1.18], "O115": [2.14, 2.3, 0.33], "Si93": [1.04, -1.62, -2.48], "O106": [3.95, -1.63, -0.98]}}, "other_routes_in_r²SCAN": ["Its start relaxed to the end's bonds, or most of the way."], "run_times": ["r²SCAN relaxation in our DFT code (234 atoms): 97 s on 16 vCPUs (AMD EPYC).", "r²SCAN single point with a search for lower states in our DFT code, 6 runs (233 to 235 atoms): 191 to 458 s each on 16 vCPUs (AMD EPYC, AMD EPYC 9755, Intel Xeon).", "sketches of the reaction's routes from a model of springs: 5 s on 2 vCPUs (AMD EPYC).", "searches for saddles and their ends with a learned potential, and not DFT (235 atoms): 78 s on one shared H100.", "r²SCAN single point in our DFT code, 5 runs (235 atoms): 156 to 363 s each on 16 vCPUs (AMD EPYC 9755, Intel Xeon).", "r²SCAN relaxation of a reaction's end in our DFT code, 12 runs (233 to 235 atoms): 159 to 1,168 s each on 16 vCPUs (AMD EPYC, AMD EPYC 9755, Intel Xeon).", "search of the reaction's routes with the learned potential PET-MAD (235 atoms): 824 s on 16 vCPUs (AMD EPYC).", "r²SCAN relaxation of a reaction's end in our DFT code (235 atoms): 21 s on one H100.", "r²SCAN elastic band in our DFT code (235 atoms): 2,214 s on 32 vCPUs (Intel Xeon).", "HSE06 relaxation in our DFT code (234 atoms): 419 s on 16 vCPUs (AMD EPYC).", "HSE06 single point with a search for lower states in our DFT code, 2 runs (233 to 234 atoms): 37 to 46 s each on one H200.", "HSE06 relaxation of a reaction's end in our DFT code (235 atoms): 3,730 s on 16 vCPUs (Intel Xeon).", "HSE06 relaxation of a reaction's end in our DFT code, 2 runs (234 to 235 atoms): 21 to 29 s each on one H100.", "HSE06 elastic band in our DFT code (235 atoms): 284 s on one H100.", "HSE06 single point with a search for lower states in our DFT code, 3 runs (235 atoms): 46 to 59 s each on one H100.", "HSE06 relaxation of a reaction's end in our DFT code (233 atoms): 24 s on one H200.", "HSE06 single point with a search for lower states in our DFT code (234 atoms): 3,114 s on 32 vCPUs (Intel Xeon).", "HISS single point with a search for lower states in our DFT code, 4 runs (234 to 235 atoms): 61 to 94 s each on one H100.", "HISS single point with a search for lower states in our DFT code (233 atoms): 55 s on one H200.", "HISS single point with a search for lower states in our DFT code (234 atoms): 1,166 s on 32 vCPUs (AMD EPYC).", "RPBE single point with a search for lower states in our DFT code, 6 runs (233 to 235 atoms): 123 to 442 s each on 16 vCPUs (AMD EPYC, AMD EPYC 9755, Intel Xeon).", "r²SCAN+rVV10 single point with a search for lower states in our DFT code, 6 runs (233 to 235 atoms): 174 to 722 s each on 16 vCPUs (AMD EPYC, Intel Xeon).", "LC-ωPBE single point with a search for lower states in our DFT code, 3 runs (235 atoms): 97 to 202 s each on one H100.", "LC-ωPBE single point with a search for lower states in our DFT code, 2 runs (233 to 234 atoms): 92 to 103 s each on one H200.", "LC-ωPBE single point with a search for lower states in our DFT code (234 atoms): 3,321 s on 32 vCPUs (AMD EPYC).", "r²SCAN displacements of hydrogen in our DFT code, 3 runs (235 atoms): 406 to 625 s each on 16 vCPUs (AMD EPYC, AMD EPYC 9755)."]}